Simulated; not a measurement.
{"formula": "KSn2", "space_group": "P6_3/mmc", "property": "Mössbauer parameters", "of": {"nucleus": "119Sn"}, "method": {"name": "r²SCAN", "program": "dft", "known_error": "In our tests its isomer shifts missed 27 measured ones by 0.12 mm/s on average, and its splittings were typically a quarter off, and too large for tin(II)."}, "notes": ["The parameters are for atoms at rest. Velocities are for the γ ray of 23.87 keV. The splitting has the sign of eQVzz, for the excited level's tabulated quadrupole moment Q of −132 mb (Stone, IAEA, INDC(NDS)-0833, 2021). A site's number counts its element's sites in the structure's order.", "The isomer shift is against CaSnO₃ or SnO₂, from the density at the nucleus by a straight line that is fitted to the measured shifts of 27 sites. How well it ranks similar crystals hasn't been tested.", "Spin–orbit coupling is left out, which can move the gradients at and beside Sn. In our tests it moved some heavy elements' by next to nothing, and Bi's in Bi₂Se₃ by over half.", "The remaining notes are on the crystal's structure and ground state.", "A real form can lie above another if it is made at high pressure or temperature. DFT can also misrank two forms, as r²SCAN puts rutile above anatase, and hcp Co above bcc."], "caution": "The crystal's structure or ground state is in some doubt; see the notes after the results.", "structure": {"cell": {"a": 6.43, "c": 10.438}, "sites": [["K", "4f", "1/3", "2/3", 0.0655], ["Sn", "2a", 0, 0, 0], ["Sn", "6h", 0.8317, 0.6634, 0.25]], "relaxed_in": "r²SCAN", "starting_structure": "a calculated one from the Materials Project"}, "values": {"sites": {"Sn1": {"isomer_shift_mm_per_s": 2.59, "quadrupole_splitting_mm_per_s": -0.57, "Vzz_1e21_V_per_m2": 6.87, "asymmetry": 0, "Vzz_axis": "along c"}, "Sn2": {"isomer_shift_mm_per_s": 2.54, "quadrupole_splitting_mm_per_s": -0.62, "Vzz_1e21_V_per_m2": 7.42, "asymmetry": 0.21, "Vzz_axis": "at right angles to c"}}, "mean_isomer_shift_mm_per_s": 2.55}, "ground_state": {"method": "r²SCAN", "program": "dft", "energy_above_hull_meV_per_atom": 57, "magnetic_order": "none"}, "notes_on_the_results": {"notes": ["At Sn2, a coarser mesh of k-points changes the quadrupole splitting by 0.07 mm/s.", "By Löwdin's projections, Sn1's valence shell holds 1.64 s and 2.60 p electrons, of which the p orbital along the axis of Vzz holds 0.74 electrons, and the two across it 0.93 each on average; Sn2's valence shell holds 1.62 s and 2.73 p electrons, of which the p orbital along the axis of Vzz holds 0.78 electrons, and the two across it 0.97 each on average. These counts move charge from anions to cations, so they compare only between sites with like neighbours, and to about 0.03 electron. In our tests an imbalance of under 0.2 electron followed the gradient poorly. In a few test crystals an s electron was worth about +3.6 mm/s of shift, and a p electron −0.4.", "The remaining notes are on the crystal's structure and ground state.", "Another structure of this formula, one from our own calculations in space group C2/m, lies 35 meV per atom below the crystal."]}, "run_times": {"this_property": ["r²SCAN single point with electric field gradients (12 atoms, 600 k-points): 12 s on 16 vCPUs (AMD EPYC).", "r²SCAN single point with electric field gradients (12 atoms, 320 k-points): 12 s on 4 vCPUs (AMD EPYC).", "r²SCAN single point (12 atoms, 320 k-points): 29 s on 4 vCPUs (AMD EPYC).", "Together these used 5.9 vCPU-minutes."]}}